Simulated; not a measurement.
{"material": "amorphous Ge₂₈Sn₁₄Se₅₈", "family": "selector and phase-change alloys", "design": {"base": "Se", "second": "Sn", "second_percent": 14, "third": "Ge", "third_percent": 28, "fourth": null, "fourth_percent": 0}, "nominal_atomic_percent": {"Ge": 28.0, "Se": 58.0, "Sn": 14.0}, "method": "A learned potential (a NEP) cooled 6 melts of about 100 atoms (starting temperature 1200 K) at 0.7 K/ps, under 0.3 GPa, and another, PET-MAD, annealed them. r²SCAN+rVV10 then relaxed each glass's atoms and volume at 0 K. The melts were cooled under a load, which was chosen to bring six trial glasses near their measured densities. So fast a quench leaves more disorder than a real glass has, and the composition may really crystallise or unmix. VASP then calculated the cells in r²SCAN+rVV10 at one k-point, without spin. A cell counts as relaxed if no force is over 0.15 eV/Å. A learned potential proposes how the ions follow a strain or a field, and directions in which it slides are pinned. That can leave one cell's modulus a fifth too high. The moduli are Voigt's averages, an upper bound. Neighbours are counted within 0.4 Å of the sum of their covalent radii but not across four-membered rings, and their means are over the atoms. The mean bond length averages each kind of bond's median. The formation energy is from the elements' crystals and molecules, whose runs had their own cutoff and k-meshes, with no correction. The electrons' responses are plain r²SCAN's. The spectrum is of independent electrons on a finer mesh, with the empty bands raised by HSE06's shift. Tauc's line is fitted where α is 100,000 to 400,000 per cm. The index is at 1550 nm, from that spectrum alone. The index leaves out the defects' absorption, below the Tauc gap or under 0.25 eV in r²SCAN. A nearly gapless cell's index can be a fifth from the others'.", "check_against_measurements": {"summary": "Against measurements on chalcogenide films and glasses, this method's mean error, and its root-mean-square error in a change, were: density 3% low and 4% (32 cases, and 1 with no value); Young's modulus 14% low and 20% (32 cases); index 7% high and 11% (18 cases); dielectric constant κ 4% high and 24% (8 cases, and 2 with no value); Tauc gap 22% low and 29% (27 cases). Over amorphous materials of all sorts, they were 1% high and 2% for 50 bond lengths, and 1% high and 13% for 53 coordination numbers. Between like materials the Tauc gap did no better than predicting no change. There were too few cases to judge dielectric constant κ. No formation energy or thermal conductivity was compared.", "properties": {"density": {"bar": "met", "least_change_taken_as_resolved": "10%"}, "Young's modulus": {"bar": "missed, with an error in a change of 20%, against a bar of 13% and 44% for predicting no change", "least_change_taken_as_resolved": "22%"}, "refractive index": {"bar": "missed, with an error in a change of 11%, against a bar of 3.5% and 22% for predicting no change", "least_change_taken_as_resolved": "13%"}, "mean bond length": {"bar": "missed, with an error in a change of 2.7% among films, against a bar of 2% and 22% for predicting no change", "least_change_taken_as_resolved": "4%"}, "mean coordination number": {"bar": "missed, with an error in a change of 13% (15% among films), against a bar of 10% and 69% for predicting no change", "least_change_taken_as_resolved": "17%"}}, "failed": {"Tauc gap, between like materials": "an error in a change of 29%, against a bar of 9% and 24% for predicting no change"}}, "remarks": ["Tauc's line is fitted to the cells' mean r²SCAN spectrum of independent electrons, raised by that much, where α is 100,000 to 400,000 cm⁻¹."], "density_g_per_cm3": {"mean": 4.831, "standard_error": 0.017, "cells": 6}, "youngs_modulus_gpa": {"mean": 21.569, "standard_error": 1.06, "cells": 6}, "refractive_index": {"mean": 3.004, "standard_error": 0.045, "cells": 4}, "static_dielectric_constant": {"mean": 19.537, "standard_error": 0.856, "cells": 4}, "tauc_gap_ev": {"mean": 1.279, "standard_error": 0.074, "cells": 4}, "mean_coordination": {"mean": 2.817, "standard_error": 0.024, "cells": 6}, "mean_bond_length_angstrom": {"mean": 2.523, "standard_error": 0.007, "cells": 6}, "formation_energy_ev_per_atom": {"mean": -0.247, "standard_error": 0.002, "cells": 6}, "reuss_lower_bound_on_youngs_modulus_gpa": 18.376, "neighbours": {"Ge": {"Ge": {"number": 0.083, "median_distance_angstrom": 2.565}, "Se": {"number": 3.506, "median_distance_angstrom": 2.399}, "Sn": {"number": 0.054, "median_distance_angstrom": 2.867}}, "Se": {"Ge": {"number": 1.693, "median_distance_angstrom": 2.399}, "Sn": {"number": 0.687, "median_distance_angstrom": 2.812}}, "Sn": {"Ge": {"number": 0.107, "median_distance_angstrom": 2.867}, "Se": {"number": 2.845, "median_distance_angstrom": 2.812}, "Sn": {"number": 0.024, "median_distance_angstrom": 3.026}}}, "spectrum": {"note": "Near and below the gap it includes the defect states that so fast a quench leaves.", "photon_energy_ev": [0.3, 0.8, 1.3, 1.8, 2.3, 2.8, 3.3, 3.8, 4.3], "epsilon_2": [0.0, 0.003, 0.442, 1.703, 4.596, 6.89, 8.55, 10.391, 11.038]}, "notes_on_the_results": {"remarks": ["HSE06's highest filled and lowest empty levels at Γ, which may be a defect's, lie 1.42, 0.90, 1.27, 1.72 eV apart in the cells. It puts the six levels on each side of the gap 0.43 eV further apart, on average, than r²SCAN does.", "The cells' own indices are 3.001, 3.109, 3.011, 2.890, and those cells' mean density is 4.838 g/cm³."]}, "run_times": ["melt and quench on a learned NEP in LAMMPS, and an anneal on PET-MAD-S 1.6, 6 runs (100 atoms): 1,103 to 1,132 s each on 4 vCPUs (AMD EPYC).", "r²SCAN+rVV10 relaxation in VASP, 6 runs (100 atoms): 731 to 1,751 s each on 16 vCPUs (AMD EPYC, Intel Xeon).", "r²SCAN response to a field in VASP, 4 runs (100 atoms): 1,028 to 2,477 s each on 16 vCPUs (AMD EPYC, Intel Xeon).", "r²SCAN+rVV10 force constants in VASP, 4 runs (100 atoms): 454 to 508 s each on 16 vCPUs (AMD EPYC, Intel Xeon).", "r²SCAN+rVV10 elastic constants in VASP, 6 runs (100 atoms): 816 to 1,451 s each on 16 vCPUs (AMD EPYC, Intel Xeon).", "HSE06 levels in VASP, 4 runs (100 atoms): 205 to 284 s each on 16 vCPUs (AMD EPYC, Intel Xeon).", "r²SCAN optical spectrum in VASP, 4 runs (100 atoms): 375 to 715 s each on 16 vCPUs (AMD EPYC, Intel Xeon)."]}